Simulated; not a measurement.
{"material": "amorphous Si₆₉Y₃₁ oxide", "family": "silicate glasses and oxynitrides", "design": {"base": "Si", "second": "Y", "second_percent": 31, "third": null, "third_percent": 0, "fourth": null, "fourth_percent": 0, "nitrogen": 0}, "nominal_atomic_percent": {"O": 64.85, "Si": 24.25, "Y": 10.9}, "method": "One cell of this glass, which learned potentials quenched from the melt and DFT then relaxed. One cell's values scatter about the glass's. Springs kept the hot anions from pairing. So fast a quench leaves more disorder than a real glass has, and the composition may really crystallise or unmix. VASP then calculated the cells in r²SCAN+rVV10 at one k-point, without spin. A cell counts as relaxed if no force is over 0.15 eV/Å. A learned potential proposes how the ions follow a strain or a field, and directions in which it slides are pinned. That can leave one cell's modulus a fifth too high. The moduli are Voigt's averages, an upper bound. Neighbours are counted within 1.32 times the cation's usual distance to its three nearest anions, and their means are over the cations. The mean bond length averages each kind of bond's median. The formation energy is from the elements' crystals and molecules, whose runs had their own cutoff and k-meshes, with no correction. The electrons' responses are plain r²SCAN's. The spectrum is of independent electrons on a finer mesh, with the empty bands raised by HSE06's shift. Tauc's line is fitted where α is 30,000 to 200,000 per cm, and no gap is given where it ends well below the cells' lowest transitions. The index is at 633 nm, from ε∞ in a finite field, with that spectrum's dispersion.", "check_against_measurements": {"summary": "Against measurements on dense films and bulk glasses of oxides and oxynitrides, this method's mean error, and its root-mean-square error in a change, were: density 1% low and 5% (45 cases); Young's modulus 18% low and 21% (29 cases); index 1% high and 3% (34 cases); dielectric constant κ 3% low and 37% (76 cases); Tauc gap 13% low and 23% (31 cases, and 1 with no value). Over amorphous materials of all sorts, they were 1% high and 2% for 50 bond lengths, and 1% high and 13% for 53 coordination numbers. No formation energy or thermal conductivity was compared.", "properties": {"density": {"bar": "met", "least_change_taken_as_resolved": "12%"}, "Young's modulus": {"bar": "missed, with an error in a change of 21% (23% among films), against a bar of 11% and 64% for predicting no change", "least_change_taken_as_resolved": "26%"}, "refractive index": {"bar": "missed, with an error in a change of 4.1% among films, against a bar of 3.5% and 19% for predicting no change", "least_change_taken_as_resolved": "7%"}, "dielectric constant κ": {"bar": "missed, with an error in a change of 37% (45% among films), against a bar of 15% and 90% for predicting no change", "least_change_taken_as_resolved": "57%"}, "Tauc gap": {"bar": "missed, with an error in a change of 23%, against a bar of 9% and 39% for predicting no change", "least_change_taken_as_resolved": "26%"}, "mean bond length": {"bar": "missed, with an error in a change of 2.7% among films, against a bar of 2% and 22% for predicting no change", "least_change_taken_as_resolved": "4%"}, "mean coordination number": {"bar": "missed, with an error in a change of 13% (15% among films), against a bar of 10% and 69% for predicting no change", "least_change_taken_as_resolved": "17%"}}}, "atoms_in_the_cell": {"O": 63, "Si": 24, "Y": 10}, "density_g_per_cm3": 3.062, "youngs_modulus_gpa": 73.674, "mean_coordination": 4.618, "mean_bond_length_angstrom": 1.883, "formation_energy_ev_per_atom": -3.215, "bulk_modulus_gpa": 41.415, "shear_modulus_gpa": 30.608, "failures": [], "structure_from_the_learned_potential": {"cubic_cell_side_angstrom": 11.228, "positions_angstrom": {"O": [[5.696, 0.241, 4.385], [2.278, 8.647, 0.78], [6.818, 2.946, 8.018], [10.032, 7.069, 0.172], [0.261, 10.637, 8.727], [10.47, 8.267, 9.258], [9.099, 3.383, 9.244], [4.054, 10.856, 2.467], [10.744, 4.178, 0.005], [9.31, 10.565, 10.15], [2.197, 6.074, 6.943], [6.786, 7.599, 8.3], [8.032, 6.721, 5.452], [6.455, 0.689, 9.108], [4.02, 2.276, 4.654], [8.07, 9.716, 5.312], [8.018, 0.687, 6.965], [7.927, 5.188, 1.059], [2.635, 10.425, 10.085], [1.383, 8.469, 3.204], [7.4, 0.517, 0.345], [3.022, 10.204, 7.295], [10.324, 3.92, 3.277], [5.565, 8.888, 3.469], [9.359, 7.417, 2.574], [3.862, 2.902, 1.392], [6.949, 4.897, 9.779], [6.107, 6.427, 3.577], [4.769, 0.397, 10.95], [3.569, 4.199, 10.284], [5.881, 2.684, 10.867], [0.648, 0.8, 10.893], [0.652, 2.096, 1.953], [5.389, 1.128, 6.804], [8.457, 9.375, 1.057], [1.687, 3.235, 3.901], [4.774, 5.004, 6.343], [0.481, 3.457, 8.849], [3.648, 9.77, 4.837], [5.319, 5.031, 0.642], [6.597, 2.762, 5.069], [10.831, 6.98, 6.671], [4.537, 7.597, 1.499], [2.101, 1.328, 8.77], [4.41, 6.854, 9.587], [5.316, 9.238, 9.864], [1.279, 10.915, 1.97], [0.511, 1.903, 6.74], [10.224, 5.713, 9.178], [1.274, 6.65, 10.202], [1.665, 6.073, 2.011], [10.966, 9.163, 1.212], [1.592, 8.511, 5.93], [8.032, 5.007, 7.36], [10.274, 11.03, 6.0], [6.655, 7.163, 10.927], [2.619, 3.419, 7.277], [9.109, 9.633, 7.725], [1.235, 6.222, 4.651], [3.52, 6.875, 3.787], [1.541, 11.145, 5.27], [9.858, 0.433, 1.29], [10.942, 1.539, 4.273]], "Si": [[8.749, 10.862, 0.4], [1.089, 6.984, 6.173], [1.418, 0.117, 9.638], [10.489, 4.124, 9.676], [0.2, 2.822, 3.41], [0.218, 0.725, 1.203], [9.647, 8.253, 1.25], [4.912, 7.345, 3.04], [6.767, 1.402, 7.657], [1.913, 6.92, 3.341], [6.777, 5.571, 0.047], [1.231, 9.256, 1.8], [4.61, 3.611, 0.164], [10.128, 9.817, 8.979], [5.841, 7.706, 9.574], [2.414, 9.883, 5.877], [6.162, 1.11, 10.701], [4.751, 10.291, 3.814], [7.769, 4.098, 8.646], [8.791, 10.588, 6.405], [10.964, 6.916, 10.016], [1.426, 2.558, 7.906], [5.442, 1.677, 5.17], [0.219, 0.794, 5.605]], "Y": [[8.799, 7.083, 7.411], [9.935, 5.234, 1.67], [2.965, 1.667, 2.788], [4.157, 9.68, 0.51], [7.741, 8.068, 3.965], [4.324, 10.895, 8.711], [3.012, 6.364, 0.24], [3.733, 5.239, 8.266], [2.901, 4.431, 5.338], [6.724, 4.936, 5.47]]}}, "structure_relaxed_by_dft": {"cubic_cell_side_angstrom": 11.172, "positions_angstrom": {"O": [[5.66, 0.183, 4.402], [2.256, 8.601, 0.782], [6.732, 2.945, 8.005], [9.993, 7.058, 0.166], [0.234, 10.601, 8.668], [10.387, 8.23, 9.184], [9.048, 3.324, 9.203], [4.023, 10.796, 2.456], [10.731, 4.118, 0.008], [9.241, 10.509, 10.124], [2.262, 6.053, 6.883], [6.736, 7.535, 8.243], [8.023, 6.683, 5.402], [6.436, 0.687, 9.087], [4.0, 2.242, 4.627], [8.007, 9.683, 5.255], [7.969, 0.706, 6.921], [7.973, 5.207, 1.057], [2.602, 10.362, 10.039], [1.36, 8.444, 3.201], [7.332, 0.505, 0.394], [2.998, 10.185, 7.237], [10.247, 3.933, 3.324], [5.528, 8.806, 3.412], [9.377, 7.379, 2.596], [3.854, 2.943, 1.425], [6.937, 4.899, 9.736], [6.075, 6.351, 3.534], [4.704, 0.427, 10.905], [3.59, 4.197, 10.235], [5.884, 2.689, 10.845], [0.618, 0.818, 10.829], [0.631, 2.138, 1.943], [5.335, 1.11, 6.795], [8.394, 9.324, 1.1], [1.67, 3.223, 3.917], [4.815, 4.958, 6.27], [0.482, 3.459, 8.765], [3.613, 9.624, 4.793], [5.351, 5.024, 0.672], [6.593, 2.691, 5.062], [10.796, 6.866, 6.708], [4.496, 7.526, 1.449], [2.109, 1.331, 8.733], [4.388, 6.834, 9.57], [5.308, 9.223, 9.802], [1.28, 10.903, 1.961], [0.547, 1.884, 6.684], [10.126, 5.667, 9.152], [1.259, 6.617, 10.101], [1.499, 6.052, 1.973], [10.9, 9.163, 1.202], [1.531, 8.471, 5.924], [8.015, 4.957, 7.304], [10.228, 10.959, 5.977], [6.66, 7.166, 10.882], [2.653, 3.418, 7.237], [9.012, 9.597, 7.687], [1.192, 6.187, 4.633], [3.466, 6.757, 3.7], [1.54, 11.075, 5.184], [9.788, 0.46, 1.313], [10.862, 1.518, 4.234]], "Si": [[8.688, 10.809, 0.434], [1.092, 6.927, 6.164], [1.396, 0.124, 9.586], [10.437, 4.082, 9.626], [0.182, 2.828, 3.42], [0.202, 0.764, 1.2], [9.606, 8.218, 1.26], [4.876, 7.26, 2.985], [6.721, 1.402, 7.633], [1.841, 6.874, 3.307], [6.798, 5.574, 0.068], [1.222, 9.241, 1.798], [4.62, 3.623, 0.191], [10.044, 9.782, 8.929], [5.819, 7.684, 9.535], [2.388, 9.817, 5.832], [6.118, 1.11, 10.674], [4.713, 10.197, 3.793], [7.732, 4.072, 8.605], [8.731, 10.544, 6.357], [10.89, 6.886, 9.94], [1.451, 2.557, 7.849], [5.411, 1.634, 5.156], [0.225, 0.778, 5.557]], "Y": [[8.749, 7.04, 7.372], [9.998, 5.225, 1.677], [2.935, 1.657, 2.768], [4.13, 9.628, 0.497], [7.708, 8.024, 3.921], [4.282, 10.87, 8.663], [2.953, 6.31, 0.214], [3.807, 5.215, 8.2], [2.934, 4.423, 5.284], [6.754, 4.877, 5.389]]}}, "run_times": ["melt and quench on the learned potential PET-MAD-S 1.6 (with VASP's single points, to correct its pressure), 6 runs (97 to 102 atoms): 4,780 to 7,473 s each on 4 vCPUs (AMD EPYC, Intel Xeon).", "r²SCAN+rVV10 relaxation in VASP, 6 runs (97 to 102 atoms): 351 to 2,126 s each on 16 vCPUs (AMD EPYC, Intel Xeon).", "r²SCAN response to a field in VASP, 4 runs (97 to 102 atoms): 1,488 to 2,009 s each on 16 vCPUs (AMD EPYC).", "r²SCAN+rVV10 force constants in VASP, 4 runs (97 to 102 atoms): 476 to 731 s each on 16 vCPUs (AMD EPYC).", "r²SCAN+rVV10 elastic constants in VASP, 6 runs (97 to 102 atoms): 883 to 1,351 s each on 16 vCPUs (AMD EPYC).", "HSE06 levels in VASP, 4 runs (97 to 102 atoms): 215 to 435 s each on 16 vCPUs (AMD EPYC).", "r²SCAN optical spectrum in VASP, 4 runs (97 to 102 atoms): 464 to 1,280 s each on 16 vCPUs (AMD EPYC).", "r²SCAN response to a field in VASP (again, by damped steps, as the Born charges had missed their sum rule), 2 runs (102 atoms): 2,403 to 3,397 s each on 16 vCPUs (AMD EPYC)."]}